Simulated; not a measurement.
{"formula": "Sr3InBi3", "space_group": "Pnma", "property": "band gap", "method": {"name": "HSE06, without phonons or spin–orbit coupling, but for the values that name the coupling", "program": "dft", "known_error": "In our tests on 27 semiconductors to which it gave under 1 eV, HSE06 missed the measured gap by 0.2 eV on average."}, "notes": ["The change that spin–orbit coupling makes to the gap is from HSE06 made self-consistent with it.", "In our tests on 16 gaps under 4 eV, HSE06 with the coupling was 0.2 eV narrower than measured on average, and it can be 1 eV narrower in an ionic crystal."], "caution": "Some of these results are doubtful; see the notes after them.", "values": {"band_gap_eV": 0.12, "gap_type": "direct", "valence_top_at": "Γ", "conduction_bottom_at": "Γ", "least_direct_gap_eV": 0.12, "band_gap_with_spin_orbit_eV": 0.0}, "structure": {"cell": {"a": 13.879, "b": 4.824, "c": 15.126}, "sites": [["Sr", "4c", 0.0553, 0.25, 0.1143], ["Sr", "4c", 0.2726, 0.25, 0.2792], ["Sr", "4c", 0.3522, 0.25, 0.9971], ["In", "4c", 0.0679, 0.25, 0.7015], ["Bi", "4c", 0.0437, 0.25, 0.3537], ["Bi", "4c", 0.116, 0.25, 0.894], ["Bi", "4c", 0.2602, 0.25, 0.6146]], "relaxed_in": "r²SCAN+rVV10", "starting_structure": "a guess, made by putting other elements into another crystal's structure, and relaxing or resizing it with learned potentials"}, "ground_state": {"method": "r²SCAN+rVV10", "program": "dft", "energy_above_hull_meV_per_atom": 0, "band_gap_eV": 0.0, "band_gap_with_spin_orbit_eV": 0.0, "magnetic_order": "none"}, "notes_on_the_results": {"notes": ["With the coupling, any gap is under 0.05 eV.", "The remaining notes are on the crystal's structure and ground state.", "The ground state's bands, in r²SCAN+rVV10, touch or overlap only slightly, and that functional can close a real gap.", "Spin–orbit coupling takes the ground state's density of states at the Fermi level from 0.01 to 0.06 per eV per atom."]}, "run_times": {"this_property": ["HSE06 single point with band energies, 8 runs (28 atoms): from 39 s (6 k-points, bands at 4 k-points) to 76 s (12 k-points, bands at 4 k-points) on 32 vCPUs (AMD EPYC), summing to 7.7 min.", "HSE06+SOC single point (28 atoms, 12 k-points): 5.7 min on 32 vCPUs (AMD EPYC).", "Together these used 7.2 vCPU-hours."]}}